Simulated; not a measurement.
{"material": "AlN with Mg on 4.17% of the cation sites and Ge on 4.17% of the cation sites, stress-free", "series": ["AlN with 2 Mg on cation sites and 2 X on cation sites, in a cell of 48 formula units, stress-free: the element X changes", "AlN with 2 X on cation sites and 2 Ge on cation sites, in a cell of 48 formula units, stress-free: the element X changes", "AlN with n Mg on cation sites and n Ge on cation sites, in a cell of 48 formula units, stress-free: the number n changes"], "method": "Plane-wave PAW DFT in our DFT code, with static nuclei, in a neutral periodic cell of 48 formula units, Al44Mg2Ge2N48. Structures were searched with the learned potential PET-MAD, which also proposed the steps, and relaxed on r²SCAN+rVV10's forces at the k-point (¼, ¼, ¼). Values in r²SCAN, PBEsol and LDA are each relaxed again in that functional, on its own lattice, and HSE06's are single points on the r²SCAN+rVV10 structures. Energies, gaps and charges are taken on four k-points that include Γ, after a search for lower electronic states, which also tries spin in the main method, and in the others if the gap is narrow. A gap is between the last filled and the first empty level there, a defect's included. The smooth cutoff is centred at 570 eV, or 510 eV in HSE06. The cell's size and c/a are free, and it keeps its hexagonal or cubic shape. The cations are in one fixed quasi-random arrangement. Coordinations are Hoppe's effective ones, with their weighted bond lengths. The layered structure is the wurtzite's own cell, relaxed with each column's mean buckling held at zero, so it needn't be a minimum. Rock salt and zinc blende have a quasi-random arrangement of their own. Two cells' levels are lined up by the mean electrostatic potential at their N atoms. There is no vibrational, surface or interface energy.", "known_errors": ["The checks against measurements give mean differences, for r²SCAN+rVV10 unless another method is named. Our marks were set beforehand. A value's is in brackets, and changes between compositions or stresses have to be within 50% of their size, with 80% going the right way.", "The lattice constant a, against AlScN and GaScN films: 0.8% off on 13 values (mark 1%); the changes are 31% off; 9 of 9 go the right way. This met our marks.", "The ratio c/a, against AlScN, AlBN, GaScN and ZnMgO films: 0.9% off on 20 values (mark 1.5%); the changes are 33% off; 12 of 12 go the right way. This met our marks.", "The HSE06 gap, against AlScN, AlBN, AlYN and ZnMgO films: 12% off on 13 values (mark 10%); the changes are 39% off; 7 of 8 go the right way. This missed our marks.", "The dopant's share past which rock salt is lower than wurtzite, against where it first appears in films: 33% off on 4 values (mark 25%). This missed our marks. It's 49% against 35 to 40% in AlScN, 37% against 58% in ZnMgO, and 19% against 30% in AlCrN.", "Other dopants weren't checked, nor the effects of vacancies or strain.", "VASP's r²SCAN+rVV10 differs by 1% on 7 energies (of 339 meV per formula unit on average).", "In undoped crystals, on 33 energies (of 350 meV per formula unit on average), the differences from the RPA are 3% for r²SCAN+rVV10, 5% for r²SCAN, 9% for PBEsol, 6% for LDA and 4% for HSE06.", "A doped cell's stress-free phases are searched twice, the second time harder. So a lower form may remain.", "Another quasi-random arrangement of the dopants changed 36 energies between phases by 5% on average, and 27 meV per formula unit at most."], "energy_over_the_wurtzite_phase_meV_per_formula_unit": {"layered hexagonal (held flat)": {"r²SCAN+rVV10": 227.9, "r²SCAN": 238.0, "PBEsol": 195.0, "LDA": 192.0, "HSE06": 227.0, "methods_agree_on_the_sign": "yes"}, "rock salt": {"r²SCAN+rVV10": 322.1, "r²SCAN": 364.1, "PBEsol": 232.1, "LDA": 217.9, "HSE06": 316.5, "methods_agree_on_the_sign": "yes"}, "zinc blende": {"r²SCAN+rVV10": 55.9, "r²SCAN": 56.2, "PBEsol": 52.1, "LDA": 52.8, "HSE06": 60.3, "methods_agree_on_the_sign": "yes"}}, "lowest_of_these": {"r²SCAN+rVV10": "wurtzite", "r²SCAN": "wurtzite", "PBEsol": "wurtzite", "LDA": "wurtzite", "HSE06": "wurtzite"}, "changes": {"from": "AlN, stress-free", "the layered hexagonal (held flat) phase's energy over the wurtzite phase's, in meV per formula unit": {"r²SCAN+rVV10": 10.5, "r²SCAN": 10.6, "PBEsol": 10.3, "LDA": 10.8, "HSE06": 11.1, "methods_agree_on_the_sign": "yes"}, "the rock salt phase's energy over the wurtzite phase's, in meV per formula unit": {"r²SCAN+rVV10": 21.2, "r²SCAN": 21.9, "PBEsol": 23.4, "LDA": 23.9, "HSE06": 26.1, "methods_agree_on_the_sign": "yes"}, "the zinc blende phase's energy over the wurtzite phase's, in meV per formula unit": {"r²SCAN+rVV10": 8.0, "r²SCAN": 7.9, "PBEsol": 7.6, "LDA": 7.7, "HSE06": 8.0, "methods_agree_on_the_sign": "yes"}, "the wurtzite phase's gap, in eV": {"r²SCAN+rVV10": -0.56, "r²SCAN": -0.56, "PBEsol": -0.49, "LDA": -0.54, "HSE06": -0.49, "methods_agree_on_the_sign": "yes"}, "the wurtzite phase's last filled and first empty levels, in eV": {"HSE06": [0.24, -0.26]}}, "phases": {"wurtzite": {"search": "PET-MAD relaxed 51 starts, of which 51 kept this phase, and r²SCAN+rVV10 refined 2.", "r²SCAN+rVV10": {"a_A": 3.114, "c_A": 4.99, "c_over_a": 1.603, "mean_u": 0.3816, "least_and_most_buckling_of_a_column_A": [0.5, 0.62], "volume_per_cation_site_A3": 20.95, "by_element": {"Al": {"coordination": 4.0, "bond_A": 1.889, "bader_charge_e": 2.5}, "Mg": {"coordination": 4.0, "bond_A": 2.03, "bader_charge_e": 1.69}, "Ge": {"coordination": 4.0, "bond_A": 1.874, "bader_charge_e": 2.07}, "N": {"coordination": 4.0, "bond_A": 1.892, "bader_charge_e": -2.45}}}, "r²SCAN": {"a_A": 3.117, "c_A": 4.997}, "PBEsol": {"a_A": 3.123, "c_A": 5.001}, "LDA": {"a_A": 3.098, "c_A": 4.962}, "gap_eV": {"r²SCAN+rVV10": 4.33, "r²SCAN": 4.34, "PBEsol": 3.62, "LDA": 3.88, "HSE06": 5.14}}, "layered hexagonal (held flat)": {"r²SCAN+rVV10": {"a_A": 3.299, "c_A": 4.157, "c_over_a": 1.26, "mean_u": 0.5, "least_and_most_buckling_of_a_column_A": [0.0, 0.0], "volume_per_cation_site_A3": 19.59, "by_element": {"Al": {"coordination": 4.7, "bond_A": 1.946, "bader_charge_e": 2.53}, "Mg": {"coordination": 4.9, "bond_A": 2.061, "bader_charge_e": 1.71}, "Ge": {"coordination": 4.6, "bond_A": 1.927, "bader_charge_e": 2.16}, "N": {"coordination": 4.7, "bond_A": 1.949, "bader_charge_e": -2.48}}}, "r²SCAN": {"a_A": 3.302, "c_A": 4.163}, "PBEsol": {"a_A": 3.311, "c_A": 4.166}, "LDA": {"a_A": 3.285, "c_A": 4.126}, "gap_eV": {"r²SCAN+rVV10": 3.31, "r²SCAN": 3.32, "PBEsol": 2.67, "LDA": 2.8, "HSE06": 4.11}, "last_filled_and_first_empty_levels'_shifts_from_the_wurtzite_phase_eV": {"HSE06": [1.02, -0.01]}}, "rock salt": {"search": "PET-MAD relaxed 51 starts, of which 51 kept this phase, and r²SCAN+rVV10 refined 2.", "r²SCAN+rVV10": {"a_A": 4.05, "volume_per_cation_site_A3": 16.61, "by_element": {"Al": {"coordination": 6.0, "bond_A": 2.021, "bader_charge_e": 2.54}, "Ge": {"coordination": 6.0, "bond_A": 2.006, "bader_charge_e": 2.2}, "Mg": {"coordination": 6.0, "bond_A": 2.106, "bader_charge_e": 1.71}, "N": {"coordination": 6.0, "bond_A": 2.023, "bader_charge_e": -2.5}}}, "r²SCAN": {"a_A": 4.055}, "PBEsol": {"a_A": 4.062}, "LDA": {"a_A": 4.027}, "gap_eV": {"r²SCAN+rVV10": 3.67, "r²SCAN": 3.66, "PBEsol": 2.94, "LDA": 3.03, "HSE06": 4.45}, "last_filled_and_first_empty_levels'_shifts_from_the_wurtzite_phase_eV": {"HSE06": [0.72, 0.03]}}, "zinc blende": {"search": "PET-MAD relaxed 51 starts, of which 51 kept this phase, and r²SCAN+rVV10 refined 2.", "r²SCAN+rVV10": {"a_A": 4.38, "volume_per_cation_site_A3": 21.01, "by_element": {"Al": {"coordination": 4.0, "bond_A": 1.89, "bader_charge_e": 2.49}, "Ge": {"coordination": 4.0, "bond_A": 1.876, "bader_charge_e": 2.04}, "Mg": {"coordination": 4.0, "bond_A": 2.025, "bader_charge_e": 1.69}, "N": {"coordination": 4.0, "bond_A": 1.893, "bader_charge_e": -2.44}}}, "r²SCAN": {"a_A": 4.386}, "PBEsol": {"a_A": 4.392}, "LDA": {"a_A": 4.357}, "gap_eV": {"r²SCAN+rVV10": 2.9, "r²SCAN": 2.94, "PBEsol": 2.27, "LDA": 2.3, "HSE06": 3.58}, "last_filled_and_first_empty_levels'_shifts_from_the_wurtzite_phase_eV": {"HSE06": [0.56, -0.99]}}}, "r²SCAN+rVV10_structure_of_the_wurtzite_phase": {"cell_A": [[9.342, 0.0, 0.0], [0.0, 10.787, 0.0], [0.0, 0.0, 9.981]], "fractional_positions": {"Al": "0.9998 0.0006 0.9997; 0.1669 0.2499 0.9990; 0.0000 0.1667 0.2495; 0.1658 0.4158 0.2475; 0.0008 0.9995 0.4996; 0.1679 0.2488 0.5004; 0.0002 0.1669 0.7494; 0.1647 0.4159 0.7505; 0.9999 0.4998 0.9992; 0.1660 0.7501 0.9993; 0.0020 0.6653 0.2513; 0.1654 0.9168 0.2504; 0.9971 0.5003 0.5026; 0.1625 0.7518 0.5012; 0.9999 0.6663 0.7500; 0.1663 0.9176 0.7518; 0.3331 0.0000 0.9980; 0.5005 0.2503 0.0007; 0.3330 0.1675 0.2498; 0.4978 0.4153 0.2465; 0.4985 0.2468 0.5010; 0.3346 0.1641 0.7509; 0.3341 0.4995 0.0013; 0.5006 0.7495 0.9961; 0.3309 0.6661 0.2484; 0.5012 0.9189 0.2509; 0.5014 0.7524 0.5021; 0.3316 0.6693 0.7499; 0.4993 0.9176 0.7512; 0.6671 0.0003 0.9994; 0.8330 0.2494 0.9987; 0.6670 0.1664 0.2501; 0.8360 0.4149 0.2503; 0.6665 0.9991 0.5003; 0.8332 0.2484 0.5008; 0.6653 0.1650 0.7488; 0.8333 0.4169 0.7499; 0.6666 0.4997 0.9979; 0.8336 0.7507 0.9967; 0.8332 0.9200 0.2516; 0.6705 0.4990 0.5031; 0.8359 0.7527 0.5016; 0.6688 0.6669 0.7497; 0.8343 0.9178 0.7498", "Mg": "0.3330 0.0006 0.4995; 0.5017 0.4150 0.7505", "Ge": "0.3317 0.5007 0.5015; 0.6671 0.6672 0.2513", "N": "0.9988 0.0003 0.1896; 0.1652 0.2506 0.1890; 0.0003 0.1675 0.4402; 0.1660 0.4193 0.4399; 0.0000 0.0008 0.6908; 0.1669 0.2504 0.6909; 0.0000 0.1669 0.9402; 0.1671 0.4176 0.9408; 0.9997 0.5002 0.1904; 0.1663 0.7490 0.1897; 0.9982 0.6646 0.4409; 0.1555 0.9103 0.4360; 0.0001 0.4995 0.6916; 0.1649 0.7509 0.6912; 0.9994 0.6664 0.9411; 0.1648 0.9157 0.9432; 0.3335 0.9991 0.1907; 0.5017 0.2496 0.1916; 0.3322 0.1788 0.4348; 0.4994 0.4201 0.4411; 0.3322 0.9978 0.7045; 0.4998 0.2387 0.6867; 0.3335 0.1677 0.9431; 0.5003 0.4174 0.9550; 0.3317 0.5007 0.1930; 0.5017 0.7477 0.1897; 0.3334 0.6660 0.4401; 0.5112 0.9102 0.4360; 0.3223 0.5059 0.6856; 0.5007 0.7491 0.6912; 0.3331 0.6663 0.9407; 0.5015 0.9154 0.9430; 0.6676 0.0002 0.1894; 0.8330 0.2504 0.1898; 0.6673 0.1666 0.4397; 0.8339 0.4151 0.4394; 0.6679 0.9979 0.6911; 0.8332 0.2499 0.6909; 0.6668 0.1663 0.9404; 0.8334 0.4166 0.9415; 0.6683 0.5026 0.1929; 0.8319 0.7495 0.1910; 0.6683 0.6659 0.4390; 0.8335 0.9172 0.4406; 0.6782 0.5064 0.6871; 0.8346 0.7516 0.6908; 0.6677 0.6667 0.9412; 0.8337 0.9165 0.9409"}}, "run_times": ["one phase's search with PET-MAD, and its r²SCAN+rVV10 relaxations in our DFT code, 6 runs (96 atoms): 77 to 193 s each on 8 vCPUs (AMD EPYC, AMD EPYC 9755, Intel Xeon).", "one route's r²SCAN+rVV10 relaxations and elastic bands in our DFT code, with starts and steps from PET-MAD (96 atoms): 689 s on 8 vCPUs (AMD EPYC 9755).", "r²SCAN+rVV10 single points in our DFT code, with a search for lower electronic states and Bader charges (96 atoms): 394 s on 8 vCPUs (AMD EPYC 9755).", "the phases, bands and saddle relaxed again in r²SCAN, in our DFT code, with steps from PET-MAD (96 atoms): 467 s on 8 vCPUs (AMD EPYC 9755).", "r²SCAN single points in our DFT code, with a search for lower electronic states (96 atoms): 121 s on 8 vCPUs (AMD EPYC 9755).", "the phases, bands and saddle relaxed again in PBEsol, in our DFT code, with steps from PET-MAD (96 atoms): 265 s on 8 vCPUs (AMD EPYC 9755).", "PBEsol single points in our DFT code, with a search for lower electronic states (96 atoms): 58 s on 8 vCPUs (AMD EPYC 9755).", "the phases, bands and saddle relaxed again in LDA, in our DFT code, with steps from PET-MAD (96 atoms): 224 s on 8 vCPUs (AMD EPYC 9755).", "LDA single points in our DFT code, with a search for lower electronic states (96 atoms): 57 s on 8 vCPUs (AMD EPYC 9755).", "HSE06 single points in our DFT code, with a search for lower electronic states (96 atoms): 31 s on one H100."]}